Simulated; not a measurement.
{"material": "amorphous SiO₂/largely crystalline HfO₂ with an oxide layer of 75% Eu and 25% Rb", "family": "dipole layers between amorphous silica and largely crystalline hafnia", "design": {"dopant": "Rb", "codopant": "Eu", "share": 75}, "added_cations_1e14_per_cm2": {"Eu": 5.44, "Rb": 1.81}, "method": "Learned potentials made this structure. NEP89 quenched the two films, and PET-MAD relaxed them, and then, with every mass set to 25 u, melted the middle of the stack at 5000 K, held it at 3200 K for 4.5 ps, cooled it to 1400 K in 9 ps and then to 100 K, and relaxed it. r²SCAN in VASP at 420 eV (PAW, Γ point, dipole correction) then relaxed it for up to 12 steps, towards 0.12 eV/Å. Atoms tagged 0 stayed where the potentials put them, and those tagged 2 moved as one body. A threshold shift is the vacuum step of a blank, which is the same stack with a layer of HfO₂, less this stack's. The learned potential is poor for open 4f shells, so it melted Y in place of Eu, and only the DFT relaxation tells the two apart. There Eu is trivalent, with its 4f electrons held in the core, so their levels are left out of the gap. Our DFT code has no PAW file of Eu, Gd or Yb with 4f in the core, so VASP calculated these cells. The undoped ones are our DFT code's.", "check_against_measurements": "This method missed its check: for six elements, differences between mean shifts were 0.32 V off, where 0.25 was allowed and predicting no change gives 0.44. That supports a large change's direction, and not its size. The other quantities are unchecked. No measured shift was compared for Eu. No measured shift was compared for Rb.", "limits": "There is no silicon channel, gate metal or fixed charge, and the layer was put at the interface by hand. The potentials have no explicit long-range electrostatics. PET-MAD's energies favour large dipoles more than r²SCAN's do, so it probably exaggerates differences between layers. The slab's free faces can set its gap. The melt's height is fixed by an assumed volume for each oxide, which the added thickness mostly repeats.", "note": "This is one small glass. Its step scatters from glass to glass by 0.6 to 1.2 V, depending on the layer, so only the mean of many is a prediction. A state's shares are of its weight inside VASP's PAW spheres, and another division would give other shares.", "zero_of_the_shifts": "The blank only adds HfO₂ to HfO₂, which should shift nothing, yet its vacuum step lies 0.26 ± 0.05 V from that of the stack with no layer, for an unknown cause. So the zero of these shifts is unsure by about that much, and those from the blank were mostly more negative than the measured ones.", "threshold_shift_of_all_cells_V": {"mean": -0.809, "standard_error": 0.083, "cells": 127, "mean_from_the_stack_with_no_layer": -0.547}, "r2SCAN": {"vacuum_step_hafnia_less_silica_eV": -0.279, "slab_gap_eV": 3.99, "highest_filled_state_shares": {"Si": 0.0, "O": 0.9, "Hf": 0.06, "Eu": 0.04, "Rb": 0.0}, "lowest_empty_state_shares": {"Si": 0.1, "O": 0.35, "Hf": 0.11, "Eu": 0.41, "Rb": 0.03}, "threshold_shift_V": -0.572, "largest_force_left_eV_per_angstrom": 0.062, "dopants": {"Eu": {"effective_coordination_number": 5.09, "oxygen_bond_angstrom": 2.271, "share_of_its_oxygens_on_Si": 0.3, "share_of_its_oxygens_on_Hf": 0.7}, "Rb": {"effective_coordination_number": 4.35, "oxygen_bond_angstrom": 2.804, "share_of_its_oxygens_on_Si": 0.56, "share_of_its_oxygens_on_Hf": 0.44}}, "Si_O_Si_bridges": 44, "oxygens_on_one_Si": 8, "O_O_bonds": 0}, "structure_from_the_learned_potentials": {"cell_angstrom": [10.5, 10.5, 29.0], "elements": "Si O Si O O O O O O Si O O O O Si Si O Si O Si O O O O Si O Si Si O O Si O O Si Si Si O O O Si O Si O O O Si Si Si Si O O O O O O O O O O O Si Si O O Si O O Si O O O O O O O Hf Hf O O Hf O O O Hf O O Hf O Hf O O Hf O Hf O O Hf Hf O O Hf O O Hf O O O O Hf Hf Hf O O O O O Hf O Hf O O O O O O O O Hf Hf O O O Hf Hf Hf O O O O O O Hf Hf O O O Eu O Eu O O O Rb Eu O Eu Eu O Rb Eu O O", "tags": "000101000011010100011110011110011111011001010010000110010001110111100011112121111121212121212111112212112121222211122122222112111221221212221222111111111111111111", "positions_angstrom": [[9.522, 5.212, 6.242], [1.116, 10.161, 7.453], [8.882, 2.516, 6.235], [1.922, 9.749, 11.506], [2.77, 6.05, 5.41], [8.272, 3.154, 12.199], [8.828, 3.955, 5.458], [6.67, 3.954, 8.808], [2.35, 8.626, 5.528], [1.227, 9.735, 5.863], [0.102, 7.939, 12.286], [9.636, 5.412, 12.291], [7.623, 1.512, 5.968], [4.506, 8.347, 9.834], [9.323, 7.994, 6.182], [3.38, 4.434, 8.978], [2.025, 3.406, 5.147], [4.542, 7.228, 8.693], [2.175, 1.933, 7.198], [2.934, 0.306, 10.838], [8.44, 1.138, 10.458], [0.782, 1.794, 9.392], [2.533, 1.824, 11.337], [5.944, 7.46, 7.874], [6.15, 8.318, 6.494], [4.486, 0.043, 11.221], [9.337, 6.974, 11.932], [10.086, 7.966, 9.314], [2.872, 0.293, 9.226], [8.635, 5.38, 7.61], [1.447, 2.0, 5.741], [6.858, 9.608, 10.263], [6.169, 2.305, 10.77], [10.355, 5.251, 16.778], [9.444, 4.03, 11.507], [1.437, 2.76, 10.542], [1.71, 0.561, 5.02], [4.26, 3.112, 9.258], [5.571, 8.432, 12.246], [3.375, 7.465, 5.978], [9.518, 6.581, 5.4], [7.507, 1.849, 11.593], [7.717, 8.217, 6.074], [4.244, 5.765, 9.353], [3.365, 7.484, 7.603], [2.111, 4.739, 6.124], [1.53, 8.142, 11.489], [8.258, 4.146, 8.585], [6.875, 0.624, 7.134], [3.033, 4.495, 7.419], [9.944, 7.774, 7.688], [9.999, 7.871, 17.732], [0.32, 3.186, 11.608], [5.924, 9.937, 6.587], [8.842, 2.826, 7.833], [9.568, 9.45, 9.748], [4.935, 7.755, 5.523], [0.576, 4.932, 6.622], [10.242, 9.147, 5.494], [1.109, 7.798, 9.902], [8.209, 10.281, 9.597], [5.79, 2.678, 9.237], [5.98, 1.523, 8.127], [9.133, 7.034, 10.29], [5.379, 9.206, 10.87], [9.041, 4.271, 9.974], [8.11, 7.409, 12.876], [1.67, 0.915, 8.35], [10.326, 1.927, 5.864], [8.086, 10.448, 7.98], [2.086, 4.124, 9.925], [2.686, 7.339, 12.228], [5.843, 8.482, 14.775], [8.379, 8.908, 15.261], [1.442, 4.708, 23.976], [3.273, 9.206, 19.844], [8.447, 6.153, 22.445], [10.099, 5.32, 18.455], [8.407, 6.519, 20.29], [10.21, 7.239, 19.663], [1.316, 6.002, 16.63], [1.849, 0.784, 20.308], [6.69, 2.317, 21.97], [10.357, 3.918, 19.924], [1.435, 2.265, 23.913], [3.438, 9.653, 17.926], [3.191, 3.56, 23.552], [1.238, 6.013, 20.354], [6.692, 3.567, 23.556], [5.075, 6.236, 20.396], [4.945, 9.959, 23.972], [3.302, 2.185, 19.863], [10.189, 7.56, 21.954], [3.307, 5.5, 19.702], [8.326, 0.772, 20.383], [1.06, 8.851, 19.579], [6.612, 0.049, 19.618], [4.977, 9.127, 16.521], [6.695, 10.287, 22.159], [8.448, 9.965, 23.97], [5.307, 1.759, 16.955], [3.195, 5.031, 22.16], [3.378, 8.124, 15.663], [6.623, 7.194, 19.406], [10.192, 10.286, 22.148], [0.269, 3.754, 16.322], [3.19, 2.31, 21.964], [7.96, 8.887, 19.287], [4.945, 0.902, 22.45], [10.195, 8.814, 23.538], [1.443, 0.899, 22.437], [10.184, 2.314, 21.958], [4.114, 3.366, 15.91], [2.082, 3.798, 19.442], [6.347, 2.043, 18.843], [8.443, 2.272, 23.922], [4.945, 6.15, 22.449], [3.529, 1.94, 17.921], [3.196, 8.812, 23.542], [6.705, 7.565, 21.963], [3.198, 7.559, 21.96], [3.197, 10.283, 22.152], [4.939, 4.711, 23.98], [3.783, 5.144, 17.79], [3.07, 7.376, 18.978], [1.444, 7.517, 23.908], [4.706, 0.676, 20.347], [8.457, 9.107, 17.252], [6.601, 3.709, 19.882], [8.455, 7.521, 23.92], [6.694, 5.038, 22.166], [6.51, 5.16, 18.462], [8.443, 0.906, 22.444], [1.444, 6.145, 22.441], [5.407, 4.794, 16.619], [4.938, 2.268, 23.926], [8.479, 3.795, 20.368], [4.95, 7.518, 23.918], [8.444, 4.716, 23.977], [10.194, 5.032, 22.156], [4.577, 3.738, 20.204], [6.7, 8.815, 23.548], [10.19, 3.561, 23.548], [1.446, 9.959, 23.963], [6.501, 7.639, 17.292], [4.875, 0.404, 15.586], [2.281, 3.658, 17.084], [7.124, 0.948, 12.839], [7.242, 9.403, 13.442], [6.468, 10.377, 17.545], [6.565, 3.192, 16.388], [0.005, 2.407, 18.827], [8.923, 2.078, 15.544], [4.225, 7.352, 13.807], [5.354, 8.818, 19.767], [10.279, 0.398, 19.446], [7.539, 6.828, 15.09], [9.569, 0.13, 17.429], [4.568, 2.333, 13.364], [1.826, 8.013, 17.247], [5.549, 5.796, 14.898], [9.057, 5.758, 15.99]]}, "structure_after_r2SCAN": {"cell_angstrom": [10.5, 10.5, 29.0], "elements": "Si O Si O O O O O O Si O O O O Si Si O Si O Si O O O O Si O Si Si O O Si O O Si Si Si O O O Si O Si O O O Si Si Si Si O O O O O O O O O O O Si Si O O Si O O Si O O O O O O O Hf Hf O O Hf O O O Hf O O Hf O Hf O O Hf O Hf O O Hf Hf O O Hf O O Hf O O O O Hf Hf Hf O O O O O Hf O Hf O O O O O O O O Hf Hf O O O Hf Hf Hf O O O O O O Hf Hf O O O Eu O Eu O O O Rb Eu O Eu Eu O Rb Eu O O", "tags": "000101000011010100011110011110011111011001010010000110010001110111100011112121111121212121212111112212112121222211122122222112111221221212221222111111111111111111", "positions_angstrom": [[9.522, 5.212, 6.242], [1.116, 10.161, 7.453], [8.882, 2.516, 6.235], [2.01, 9.703, 11.511], [2.77, 6.05, 5.41], [8.265, 3.198, 12.17], [8.828, 3.955, 5.458], [6.67, 3.954, 8.808], [2.35, 8.626, 5.528], [1.227, 9.735, 5.863], [0.176, 7.93, 12.252], [9.666, 5.434, 12.268], [7.623, 1.512, 5.968], [4.534, 8.343, 9.834], [9.323, 7.994, 6.182], [3.378, 4.427, 8.98], [2.025, 3.406, 5.147], [4.542, 7.228, 8.693], [2.175, 1.933, 7.198], [2.977, 0.29, 10.829], [8.436, 1.146, 10.46], [0.78, 1.785, 9.392], [2.536, 1.797, 11.336], [5.944, 7.46, 7.874], [6.15, 8.318, 6.494], [4.54, 0.054, 11.178], [9.39, 7.001, 11.895], [10.132, 7.989, 9.303], [2.877, 0.29, 9.215], [8.635, 5.38, 7.61], [1.447, 2.0, 5.741], [6.896, 9.578, 10.254], [6.171, 2.315, 10.767], [10.423, 5.104, 16.806], [9.461, 4.047, 11.496], [1.443, 2.741, 10.551], [1.71, 0.561, 5.02], [4.259, 3.108, 9.243], [5.576, 8.438, 12.264], [3.375, 7.465, 5.978], [9.518, 6.581, 5.4], [7.509, 1.874, 11.597], [7.717, 8.217, 6.074], [4.242, 5.762, 9.343], [3.365, 7.484, 7.603], [2.111, 4.739, 6.124], [1.606, 8.1, 11.452], [8.258, 4.146, 8.585], [6.875, 0.624, 7.134], [3.033, 4.495, 7.419], [9.944, 7.774, 7.688], [9.992, 7.704, 17.789], [0.322, 3.18, 11.605], [5.924, 9.937, 6.587], [8.842, 2.826, 7.833], [9.613, 9.476, 9.732], [4.935, 7.755, 5.523], [0.576, 4.932, 6.622], [10.242, 9.147, 5.494], [1.16, 7.814, 9.859], [8.234, 10.282, 9.602], [5.787, 2.677, 9.239], [5.98, 1.523, 8.127], [9.182, 7.048, 10.258], [5.417, 9.193, 10.877], [9.067, 4.281, 9.956], [8.153, 7.456, 12.804], [1.67, 0.915, 8.35], [10.326, 1.927, 5.864], [8.086, 10.448, 7.98], [2.082, 4.107, 9.918], [2.736, 7.234, 12.142], [5.891, 8.306, 14.825], [8.437, 8.789, 15.3], [1.509, 4.618, 23.961], [3.369, 9.08, 19.869], [8.514, 6.063, 22.431], [10.177, 5.156, 18.478], [8.471, 6.416, 20.299], [10.284, 7.085, 19.686], [1.378, 5.866, 16.677], [1.942, 0.681, 20.308], [6.757, 2.228, 21.955], [10.426, 3.77, 19.943], [1.503, 2.175, 23.898], [3.547, 9.542, 17.954], [3.258, 3.471, 23.537], [1.326, 5.895, 20.354], [6.759, 3.478, 23.542], [5.149, 6.12, 20.391], [5.012, 9.869, 23.958], [3.395, 2.074, 19.866], [10.256, 7.47, 21.94], [3.386, 5.379, 19.691], [8.373, 0.683, 20.389], [1.157, 8.684, 19.583], [6.676, -0.059, 19.653], [5.069, 8.991, 16.571], [6.762, 10.197, 22.144], [8.515, 9.875, 23.955], [5.437, 1.628, 16.982], [3.262, 4.942, 22.146], [3.452, 8.039, 15.68], [6.684, 7.082, 19.437], [10.259, 10.197, 22.134], [0.317, 3.623, 16.279], [3.257, 2.22, 21.95], [8.006, 8.795, 19.313], [5.012, 0.812, 22.435], [10.262, 8.724, 23.524], [1.51, 0.809, 22.423], [10.251, 2.224, 21.944], [4.258, 3.22, 15.935], [2.164, 3.668, 19.447], [6.415, 1.937, 18.876], [8.51, 2.182, 23.907], [5.012, 6.06, 22.434], [3.664, 1.783, 17.941], [3.264, 8.723, 23.528], [6.772, 7.476, 21.949], [3.266, 7.469, 21.945], [3.264, 10.193, 22.137], [5.006, 4.621, 23.966], [3.897, 5.02, 17.798], [3.181, 7.258, 18.99], [1.512, 7.427, 23.893], [4.776, 0.564, 20.356], [8.498, 8.959, 17.29], [6.675, 3.598, 19.923], [8.522, 7.432, 23.906], [6.761, 4.948, 22.152], [6.598, 5.036, 18.489], [8.51, 0.816, 22.429], [1.511, 6.055, 22.427], [5.525, 4.653, 16.656], [5.005, 2.178, 23.911], [8.551, 3.698, 20.391], [5.017, 7.428, 23.904], [8.511, 4.626, 23.962], [10.261, 4.942, 22.141], [4.651, 3.631, 20.212], [6.767, 8.725, 23.534], [10.258, 3.472, 23.533], [1.513, 9.869, 23.948], [6.552, 7.551, 17.335], [5.072, 0.26, 15.581], [2.354, 3.5, 17.085], [7.138, 1.004, 12.86], [7.223, 9.431, 13.549], [6.553, 10.26, 17.582], [6.691, 3.056, 16.421], [0.073, 2.292, 18.817], [9.015, 1.915, 15.585], [4.258, 7.192, 13.831], [5.427, 8.705, 19.79], [10.349, 0.237, 19.46], [7.652, 6.67, 14.983], [9.687, -0.07, 17.391], [4.587, 2.21, 13.448], [1.859, 7.941, 17.272], [5.626, 5.624, 14.915], [9.136, 5.622, 16.013]]}, "run_times": ["melt and quench of 2 cells with the learned potential PET-MAD, 64 runs (162 atoms): 2,958 to 5,435 s each on 4 vCPUs (AMD EPYC, Intel Xeon).", "r²SCAN relaxation in VASP, 127 runs (162 atoms): 1,085 to 6,194 s each on 16 vCPUs (AMD EPYC, Intel Xeon).", "HSE06 single point in VASP, 4 runs (162 atoms): 1,265 to 1,934 s each on 16 vCPUs (AMD EPYC, Intel Xeon)."]}